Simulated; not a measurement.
{"formula": "NiPt3", "space_group": "I4/mmm", "property": "a calculation that gave no result", "of": {"calculation": "magnetocrystalline anisotropy", "settings": {"functional": "r2SCAN", "self-consistent": false}}, "method": {"name": "magnetocrystalline anisotropy, for the crystal as relaxed in r²SCAN", "program": "dft"}, "notes": ["The remaining notes are on the crystal's structure and ground state.", "r²SCAN can give a metal moments that are too large, or that the real one lacks, and can choose the wrong order."], "structure": {"cell": {"a": 3.852, "c": 7.719}, "sites": [["Ni", "2a", 0, 0, 0], ["Pt", "2b", 0, 0, 0.5], ["Pt", "4d", 0, 0.5, 0.25]], "relaxed_in": "r²SCAN", "starting_structure": "a calculated one from the Alexandria database"}, "ground_state": {"method": "r²SCAN", "program": "dft", "energy_above_hull_meV_per_atom": 40, "magnetic_order": "ferromagnetic"}, "notes_on_the_results": {"notes": ["The anisotropy is not settled, since the finest k-mesh gives K = −1.87 MJ/m³, but only to within about 0.88. Spin–orbit coupling is added to the collinear state by second variation. In r²SCAN the spin moments within atomic spheres are Ni 1.01, Pt1 0.45, Pt2 0.39 μB. The net spin moment gives μ₀M = 0.43 T. The magnetic atoms are taken to be those of Ni. The finest k-mesh has 23,328 points, with 45 empty bands and a smearing of 0.1 eV.", "The remaining notes are on the crystal's structure and ground state.", "Another structure of this formula, one built by analogy with a form of CoPt₃, in space group R-3m, lies 36 meV per atom below the crystal."]}, "run_times": {"this_calculation": ["r²SCAN single point with force-theorem magnetic anisotropy (4 atoms, 864 k-points, spin-polarised): 37 s on 4 vCPUs (AMD EPYC).", "r²SCAN single point with force-theorem magnetic anisotropy, 2 runs (4 atoms, 864 k-points, spin-polarised): 31 s (6,912-point k-mesh for the non-self-consistent bands) and 68 s (23,328-point k-mesh for the non-self-consistent bands) on 16 vCPUs (AMD EPYC).", "pymatgen, Ewald sums of magnetic dipoles: 1 s on 4 vCPUs (AMD EPYC).", "Together these used 29 vCPU-minutes."]}}